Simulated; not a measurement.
{"formula": "NbMn4Zn", "space_group": "F-43m", "property": "magnetic ordering temperature, exchange couplings and magnons", "method": {"name": "r²SCAN linear response, with a classical Monte Carlo", "program": "The DFT code and UppASD 6.0.2"}, "notes": ["The spins are turned slightly, with all the electrons free to relax, and the energy is mapped on E = −Σ J e·e over pairs of unit vectors, so a positive J favours parallel spins.", "The model leaves out anisotropy, which can hold a collinear order against a small gain.", "The Curie–Weiss temperature is much rougher than an ordering temperature, and can have the wrong sign where couplings compete.", "A coupling's neighbours are the number of such pairs that an atom of its first site has, on average.", "The remaining notes are on the crystal's structure and ground state.", "r²SCAN can give a metal moments that are too large, or that the real one lacks, and can choose the wrong order."], "caution": "Some of these results are doubtful; see the notes after them.", "values": {"neel_temperature_K": null, "mean_field_temperature_K": null, "curie_weiss_temperature_K": -1200, "model_keeps_the_order": false, "magnon_bandwidth_meV": null, "mean_spins_with_what_they_induce_μB": {"Mn": 2.15}, "chief_couplings": [{"pair": "Mn–Mn", "distance_Å": 2.4, "neighbours": 3, "spins": "67% opposed", "J_meV": -117.5}, {"pair": "Mn–Mn", "distance_Å": 2.46, "neighbours": 1, "spins": "parallel", "J_meV": -61.2}, {"pair": "Mn–Mn", "distance_Å": 2.46, "neighbours": 2, "spins": "parallel", "J_meV": 15.3}, {"pair": "Mn–Mn", "distance_Å": 4.21, "neighbours": 4, "spins": "opposed", "J_meV": -9.9}, {"pair": "Mn–Mn", "distance_Å": 4.21, "neighbours": 4, "spins": "opposed", "J_meV": 3.8}, {"pair": "Mn–Mn", "distance_Å": 4.21, "neighbours": 4, "spins": "parallel", "J_meV": -2.2}, {"pair": "Mn–Mn", "distance_Å": 4.86, "neighbours": 2, "spins": "parallel", "J_meV": 23.4}, {"pair": "Mn–Mn", "distance_Å": 4.86, "neighbours": 10, "spins": "80% opposed", "J_meV": -3.5}, {"pair": "Mn–Mn", "distance_Å": 5.42, "neighbours": 2, "spins": "parallel", "J_meV": 6.0}, {"pair": "Mn–Mn", "distance_Å": 5.42, "neighbours": 4, "spins": "parallel", "J_meV": 3.3}, {"pair": "Mn–Mn", "distance_Å": 5.44, "neighbours": 2, "spins": "parallel", "J_meV": 5.9}, {"pair": "Mn–Mn", "distance_Å": 5.44, "neighbours": 2, "spins": "opposed", "J_meV": 4.2}, {"pair": "Mn–Mn", "distance_Å": 5.44, "neighbours": 2, "spins": "opposed", "J_meV": -1.7}]}, "structure": {"cell": {"a": 6.872}, "sites": [["Nb", "4a", 0, 0, 0], ["Mn", "16e", 0.6236, 0.6236, 0.6236], ["Zn", "4c", 0.25, 0.25, 0.25]], "relaxed_in": "r²SCAN", "starting_structure": "a calculated one from the Alexandria database"}, "ground_state": {"method": "r²SCAN", "program": "dft", "energy_above_hull_meV_per_atom": null, "magnetic_order": "antiferromagnetic"}, "notes_on_the_results": {"notes": ["In this calculation it is a metal.", "All of one atom's couplings add up to: Mn +194 meV. In such a sum each counts as positive where it favours this order. The model fades them out between 12 and 24 Å, and each sum is of the faded ones, though the chief couplings are given whole. Pairs that the crystal's symmetry relates have different couplings in this order, which no Heisenberg model on a rigid lattice would give. One cause may be that the order strains the cell, so that the pairs' lengths differ from those listed by up to 0.09 Å. The couplings are therefore averaged, and then add up to: Mn +111 meV. In the model, parallel spins lie 211 meV per spin above this order, with the structure held.", "Cooled in UppASD, the model ends in a spiral or canted state, 20 meV per spin below this order. That gain is 26.7% of the cooled state's energy. In that state the Mn–Mn pairs at 2.40 Å that are opposed in this order have a mean cosine of −0.50, and the Mn–Mn pairs at 2.40 Å that are parallel in this order have a mean cosine of 0.00. That is for the averaged couplings. With those that were calculated, a small turn lowers this order's energy markedly, so a canted state or another order may lie lower.", "In a classical Monte Carlo (UppASD) the cooled state orders at 107 K, against 588 K in mean field. Since that state isn't the collinear order that was calculated, neither of its temperatures is given as a value. Couplings from small turns may not hold so far from the calculated order, so they suggest only that turning some spins would lower it.", "The response is on a k-mesh of 500 points, with a smearing of 0.1 eV.", "A metal's distant couplings converge slowly. In our test on 142 metals of up to 16 atoms, by the force theorem, a k-mesh 1.5 times as fine, with the couplings faded out by 36 Å, changed the mean-field temperature by a median 1%. It changed those stiffnesses and magnon speeds that we would give as values by a median 3%, and one in ten by over 14%, and it reversed the order's stability against small turns in 9 of the metals.", "The remaining notes are on the crystal's structure and ground state.", "The energy above the hull isn't given, since it didn't pass our checks.", "In its magnetic order, a distortion strains the crystal by up to 0.6% and shifts atoms by up to 0.03 Å, which is averaged out in the structure that is given."]}, "run_times": {"this_property": ["r²SCAN single point (12 atoms, 96 k-points, spin-polarised, light settings): 25 s on 4 vCPUs (Intel Xeon).", "r²SCAN single point with exchange couplings (12 atoms, 500 k-points, spin-polarised): 13 min on 16 vCPUs (Intel Xeon).", "UppASD, classical Heisenberg Monte Carlo temperature scan with the model's ground state (8 spins and 11,400 couplings per cell, supercells of some thousands of spins): 17 min on 4 vCPUs (Intel Xeon).", "Together these used 4.6 vCPU-hours."]}}